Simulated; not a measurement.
{"formula": "Ca3Pd2Zn3", "space_group": "Cmcm", "property": "electric field gradients and quadrupole couplings", "method": {"name": "r²SCAN", "program": "our DFT code", "known_error": "In our tests on 74 crystals, 83 quadrupole couplings of various elements lay typically 10% from the measured ones, and within 25% four times in five, though small ones can be far off."}, "notes": ["The gradients are for atoms at rest. Vzz is the tensor's principal value of largest size. A coupling is the size of eQVzz/h, for the isotope's tabulated quadrupole moment Q (Stone, IAEA, INDC(NDS)-0833, 2021). A site's number counts its element's sites in the structure's order.", "The gradient at Pd is what is left of large parts that cancel. In our repeats of gradients over 0.3 × 10²¹ V/m² that passed our other checks, our DFT code's and VASP's sizes differed by over a quarter at 3 of 36 sites of Pd and 12 of 55 of Pt."], "caution": "Some of these results are doubtful; see the notes after them.", "values": {"sites": {"Ca1": {"Vzz_1e21_V_per_m2": 1.71, "asymmetry": 0.07, "isotope": "43Ca", "quadrupole_coupling_size_MHz": 1.69, "highest_NQR_line_MHz": 0.361}, "Ca2": {"Vzz_1e21_V_per_m2": 1.2, "asymmetry": 0.94, "isotope": "43Ca", "quadrupole_coupling_size_MHz": 1.18, "highest_NQR_line_MHz": 0.229}, "Pd": {"Vzz_1e21_V_per_m2": -2.69, "asymmetry": 0.74, "isotope": "105Pd", "quadrupole_coupling_size_MHz": 43.0, "highest_NQR_line_MHz": 11.9}, "Zn1": {"Vzz_1e21_V_per_m2": -6.59, "asymmetry": 0.42, "Vzz_axis": "along c", "isotope": "67Zn", "quadrupole_coupling_size_MHz": 19.4, "highest_NQR_line_MHz": 5.65}, "Zn2": {"Vzz_1e21_V_per_m2": -2.01, "asymmetry": 0.8, "Vzz_axis": "along a", "isotope": "67Zn", "quadrupole_coupling_size_MHz": 5.93, "highest_NQR_line_MHz": 1.62}}}, "structure": {"cell": {"a": 4.405, "b": 10.428, "c": 15.077}, "sites": [["Ca", "4c", 0, 0.123, 0.25], ["Ca", "8f", 0, 0.413, 0.1049], ["Pd", "8f", 0, 0.2914, 0.6003], ["Zn", "4c", 0, 0.8206, 0.25], ["Zn", "8f", 0, 0.1244, 0.0351]], "relaxed_in": "r²SCAN", "starting_structure": "a calculated one from the Alexandria database"}, "ground_state": {"method": "r²SCAN", "program": "our DFT code", "energy_above_hull_meV_per_atom": 21, "magnetic_order": "none"}, "notes_on_the_results": {"notes": ["At Zn2, a coarser mesh of k-points changes the gradient by 5%.", "At Ca1, Ca2 and Pd, a coarser mesh of k-points may change the gradient by up to a quarter, or by 0.04 × 10²¹ V/m² where it is small.", "Where the asymmetry is near 1, Vzz's sign and axis say little."]}, "run_times": {"this_property": ["Our DFT code, r²SCAN single point with electric field gradients, 2 runs (16 atoms): 14 s (288 k-points) and 44 s (648 k-points) on 16 vCPUs (AMD EPYC)."]}}